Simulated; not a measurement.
{"formula": "PtSnS4", "space_group": "P2/m", "property": "relaxed structure and formation energy", "method": {"name": "r²SCAN+rVV10", "program": "dft", "known_error": "On layered crystals in our tests, it missed measured formation enthalpies by 0.08 eV per atom and volumes by 1.9% on average. Its competing phases and elements may have used one too. Put on one zero, their energies agreed within 0.13 meV per atom in nine of ten, but about one magnetic run in fifty ended in another state."}, "notes": ["A learned potential took the relaxation's first steps, and DFT finished it. No distortion of lower symmetry was looked for, except any that an order of spins or orbitals brings, so the crystal may be unstable against one.", "The values with spin–orbit coupling rest on a further run, with no atom moved. All the others leave it out.", "The hull is built from a list of measured and predicted phases of these elements, in the same method. Most of those were relaxed by a learned potential and then loosely by DFT, which in a few left the potential's cell as it was.", "In our tests the cohesive energies of 22 transition metals missed by 0.4 eV per atom on average, and a compound carries its elements' errors in proportion.", "A label such as S1 counts that element's sites, in the structure's order.", "The formation energy is relative to fcc Pt, grey Sn and orthorhombic S₈.", "Our list of phases has no other structure of this formula, so none was compared.", "The gap in r²SCAN+rVV10 is typically 20 to 30% too narrow, by our tests."], "caution": "Some of these results are doubtful; see the notes after them.", "structure": {"cell": {"a": 6.223, "b": 3.61, "c": 5.586, "beta": 90.84}, "sites": [["Pt", "1a", 0, 0, 0], ["Sn", "1e", 0.5, 0.5, 0], ["S", "2m", 0.3162, 0, 0.2512], ["S", "2n", 0.1447, 0.5, 0.7693]], "relaxed_in": "r²SCAN+rVV10", "before_relaxation": {"source": "a calculated one from the Open Quantum Materials Database", "space_group": "P2/m", "cell": {"a": 6.289, "b": 3.641, "c": 7.108, "beta": 106.53}, "sites": [["Pt", "1a", 0, 0, 0], ["Sn", "1e", 0.5, 0.5, 0], ["S", "2m", 0.3771, 0, 0.2059], ["S", "2n", 0.0837, 0.5, 0.8099]]}}, "values": {"formation_energy_eV_per_atom": -0.499, "energy_above_hull_meV_per_atom": 7, "cohesive_energy_eV_per_atom": 4.15, "band_gap_eV": 1.22, "gap_is_direct": false, "least_direct_gap_eV": 1.57, "density_g_per_cm3": 5.85, "volume_Å3_per_atom": 20.92, "magnetic_order": "none", "formation_energy_with_spin_orbit_eV_per_atom": -0.498, "band_gap_with_spin_orbit_eV": 1.26, "least_direct_gap_with_spin_orbit_eV": 1.59, "dimensions_of_bonding": 2, "is_polar": false, "nearest_neighbours_Å": {"Pt–S": 2.4, "Sn–S": 2.54}, "neighbours": {"Pt": "6 S at 2.40 Å [PtS₆ octahedron, angles 82 to 98°]", "Sn": "6 S (2 at 2.54 and 4 at 2.57 Å) [SnS₆ octahedron, angles 83 to 97°]", "S1": "1 Pt at 2.40 Å and 2 Sn at 2.57 Å", "S2": "2 Pt at 2.40 Å and 1 Sn at 2.54 Å"}, "shortest_distances_of_other_pairs_Å": {"Pt–Sn": 3.6, "Pt–Pt": 3.61, "Sn–Sn": 3.61}, "lowest_mixture_of_other_formulas": [{"formula": "Pt2SnS6", "space_group": "C2/m", "share_of_atoms": 0.5, "formation_energy_eV_per_atom": -0.487, "structure_is_from": "Alexandria"}, {"formula": "PtSn2S6", "space_group": "P-31m", "share_of_atoms": 0.5, "formation_energy_eV_per_atom": -0.524, "structure_is_from": "our own calculations"}], "energy_above_that_mixture_meV_per_atom": 7}, "notes_on_the_results": {"notes": ["The crystal's relaxation moved far from the starting structure.", "Through its 6 S, Pt shares edges with 2 Pt and 4 Sn. Through its 6 S, Sn shares edges with 4 Pt and 2 Sn.", "The strongest bonds, judged by their lengths, form layers, and the shortest contact between those is S–S at 3.48 Å.", "No moments survive from a start with parallel spins.", "The band gap is indirect, from a point near k = (0, 0.04, 0) to a point near k = (0.22, 0.27, −0.18). The least direct gap lies at a point near k = (0.19, 0.22, −0.16). Here k is in the reciprocal axes of the conventional cell."]}, "run_times": {"relaxation_and_ground_state": ["The learned potential PET-MAD, first guess at the structure, which DFT may not use (6 atoms): 14 s on 4 vCPUs (AMD EPYC).", "r²SCAN+rVV10 single point, 2 runs (6 atoms): 5 s (48 k-points) and 9 s (60 k-points, spin-polarised) on 4 vCPUs (AMD EPYC).", "r²SCAN+rVV10 relaxation, 2 runs (6 atoms): 7 s (72 k-points, 6 steps) and 19 s (60 k-points, 11 steps) on 4 vCPUs (AMD EPYC).", "r²SCAN+rVV10 relaxation (6 atoms, 288 k-points, 6 steps): 10 s on 16 vCPUs (AMD EPYC).", "r²SCAN+rVV10 single point with band energies, 2 runs (6 atoms, 72 k-points): 6 s (bands at 21 k-points) and 12 s (bands at 154 k-points) on 4 vCPUs.", "r²SCAN+rVV10+SOC single point with band energies (6 atoms, 48 k-points, bands at 15 k-points): 6 s on 16 vCPUs (AMD EPYC).", "Together these used 9.1 vCPU-minutes."]}}